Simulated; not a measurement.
{"formula": "K3U2ZrO9", "space_group": "P3m1", "property": "a calculation that gave no result", "of": {"calculation": "the phonons' Boltzmann equation", "settings": {"functional": "r2SCAN+U", "temperature": 300, "grain": 100}}, "method": {"name": "the phonons' Boltzmann equation, for the crystal as relaxed in r²SCAN+U (U = 1 eV on uranium)", "program": "dft"}, "notes": ["The remaining notes are on the crystal's structure and ground state.", "The ground state's moments on uranium are the spins alone, without the orbital moments that spin–orbit coupling brings. The real moments on uranium, and their order, may be quite different, or they may vanish.", "In our tests on UO₂, CeO₂ and CeF₃, the gap in r²SCAN+U was about 1 to 3 eV too narrow (against the measured gaps in Chen and Kaltsoyannis, J. Phys. Chem. C 126, 11426, 2022; Lukens et al., Chemical Science, 2023; and Itoh et al., Journal of Luminescence, 2009).", "With spin–orbit coupling a gap in r²SCAN+U is usually too narrow, so it needn't be nearer the real one than the gap without.", "r²SCAN+U can choose the wrong magnetic order, or give one to a crystal that really has none.", "With a U, an order of the f orbitals can distort a crystal far more than it really does."], "caution": "The crystal's structure or ground state is in some doubt; see the notes after the results.", "structure": {"cell": {"a": 5.982, "c": 7.337}, "sites": [["K", "1a", 0, 0, 0], ["K", "1b", "1/3", "2/3", 0.3264], ["K", "1c", "2/3", "1/3", 0.6634], ["U", "1a", 0, 0, 0.488], ["U", "1b", "1/3", "2/3", 0.8366], ["Zr", "1c", "2/3", "1/3", 0.1669], ["O", "3d", 0.1697, 0.8303, 0.6666], ["O", "3d", 0.4988, 0.5012, 0.9941], ["O", "3d", 0.8317, 0.1683, 0.3252]], "relaxed_in": "r²SCAN+U (U = 1 eV on uranium)", "starting_structure": "a calculated one from the Alexandria database"}, "ground_state": {"method": "r²SCAN+U", "program": "dft", "energy_above_hull_meV_per_atom": 5, "magnetic_order": "ferromagnetic", "kind_of_order_is_decided_in_this_method": false}, "notes_on_the_results": {"notes": ["The conductivity isn't settled, since in 1 of the first 2 pairs of displaced supercells the electrons settled with other magnetic moments than the crystal's at rest.", "The remaining notes are on the crystal's structure and ground state.", "The crystal's relaxation began in space group P-3m1 with 15 atoms in the primitive cell, and didn't keep that symmetry.", "The magnetic order is undecided, since the lowest states are too close to rank with confidence."]}, "run_times": {"this_calculation": ["Drawing of randomly displaced supercells: 2 s on 4 vCPUs (AMD EPYC).", "r²SCAN+U single point, 4 runs (2×2×2 k-mesh, spin-polarised): from 53 s (45 atoms) to 5.5 min (75 atoms) on 16 vCPUs, summing to 9.8 min.", "Together these used 2.6 vCPU-hours."]}}